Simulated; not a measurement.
{"formula": "Ca3AlP3", "space_group": "P2_1/c", "property": "relaxed structure and formation energy", "method": {"name": "r²SCAN", "program": "dft", "known_error": "On compounds other than oxides and halides in our tests, it missed measured formation enthalpies by 0.06 eV per atom and volumes by 1.6% on average. Its competing phases and elements may have used any of our builds. Put on one zero, their energies agreed within 0.13 meV per atom in nine of ten, but about one magnetic run in fifty ended in another state."}, "notes": ["A learned potential took the relaxation's first steps, and DFT finished it. No distortion of lower symmetry was looked for, except any that an order of spins or orbitals brings, so the crystal may be unstable against one.", "The hull is built from a list of measured and predicted phases of these elements, in the same method. Most of those were relaxed by a learned potential and then loosely by DFT, which in a few left the potential's cell as it was.", "A label such as Ca1 counts that element's sites, in the structure's order.", "The formation energy is relative to fcc Ca, fcc Al and black P (measured enthalpies usually start from red P or else from white P, which lies higher).", "The gap in r²SCAN is typically 20 to 30% too narrow, by our tests."], "values": {"formation_energy_eV_per_atom": -1.265, "energy_above_hull_meV_per_atom": 12, "cohesive_energy_eV_per_atom": 4.12, "band_gap_eV": 1.82, "gap_is_direct": true, "least_direct_gap_eV": 1.82, "density_g_per_cm3": 2.44, "volume_Å3_per_atom": 23.33, "magnetic_order": "none", "dimensions_of_bonding": 3, "is_polar": false, "nearest_neighbours_Å": {"Al–P": 2.34, "Ca–P": 2.82}, "neighbours": {"Ca1": "6 P at 2.91 to 3.13 Å [CaP₆ octahedron, angles 80 to 94°]", "Ca2": "6 P at 2.82 to 3.35 Å and 1 Al at 3.03 Å [CaP₆ octahedron, uneven bonds, angles 74 to 100°]", "Ca3": "6 P at 2.82 to 3.41 Å and 2 Al at 3.13 and 3.15 Å [CaP₆ octahedron, uneven bonds, angles 68 to 108°]", "Al": "4 P at 2.34 to 2.47 Å and 1 Ca at 3.03 Å [AlP₄ tetrahedron, angles 99 to 116°]", "P1 and P2": "1 Al at 2.34 to 2.35 Å and 6 Ca at 2.82 to 3.18 Å", "P3": "2 Al at 2.36 and 2.47 Å (81° apart) and 6 Ca at 2.89 to 3.41 Å"}, "shortest_distances_of_other_pairs_Å": {"Al–Al": 3.14, "Ca–Ca": 3.53}, "lowest_mixture_of_other_formulas": [{"formula": "Ca11AlP9", "space_group": "Iba2", "share_of_atoms": 0.5, "formation_energy_eV_per_atom": -1.327, "structure_is_by_analogy": true}, {"formula": "Ca3Al2P4", "space_group": "C2/c", "share_of_atoms": 0.482, "formation_energy_eV_per_atom": -1.194, "structure_is_from": "the Materials Project"}, {"formula": "CaAl2", "space_group": "Fd-3m", "share_of_atoms": 0.018, "formation_energy_eV_per_atom": -0.363, "structure_is_from": "the Materials Project"}], "energy_above_that_mixture_meV_per_atom": -19}, "structure": {"cell": {"a": 8.086, "b": 7.235, "c": 11.306, "beta": 99.04}, "sites": [["Ca", "4e", 0.0941, 0.2377, 0.081], ["Ca", "4e", 0.2127, 0.7404, 0.2189], ["Ca", "4e", 0.4021, 0.1815, 0.8817], ["Al", "4e", 0.3194, 0.5814, 0.9615], ["P", "4e", 0.1047, 0.0745, 0.3385], ["P", "4e", 0.2483, 0.6093, 0.4899], ["P", "4e", 0.4324, 0.0702, 0.641]], "relaxed_in": "r²SCAN", "before_relaxation": {"source": "a calculated one from the Alexandria database", "space_group": "P2_1/c", "cell": {"a": 8.095, "b": 7.251, "c": 11.343, "beta": 99.1}, "sites": [["Ca", "4e", 0.0935, 0.239, 0.0809], ["Ca", "4e", 0.2137, 0.742, 0.219], ["Ca", "4e", 0.4016, 0.1818, 0.8821], ["Al", "4e", 0.3184, 0.5812, 0.9623], ["P", "4e", 0.1033, 0.075, 0.3383], ["P", "4e", 0.2479, 0.6082, 0.4902], ["P", "4e", 0.4333, 0.0713, 0.6416]]}}, "notes_on_the_results": {"notes": ["Through its 6 P, Ca1 shares faces with 2 Ca, edges with 6 Ca and 2 Al, and corners with 12 Ca (Ca–P–Ca 112 to 149°) and 3 Al. Through its 6 P, Ca2 shares faces with 2 Ca and 1 Al, edges with 6 Ca and 1 Al, and corners with 12 Ca (Ca–P–Ca 118 to 145°) and 3 Al. Through its 6 P, Ca3 shares faces with 2 Ca and 2 Al, edges with 6 Ca, and corners with 12 Ca (Ca–P–Ca 112 to 149°) and 3 Al. Through its 4 P, Al shares faces with 3 Ca, edges with 3 Ca and 1 Al, and corners with 9 Ca.", "The crystal lies 12 meV per atom above another structure of this formula, one built by analogy with a form of Ca₃InP₃, in space group Pnma. That structure has a formation energy of −1.277 eV per atom and 22.8 Å³ per atom, and is listed with 28 atoms in its primitive cell. On its own mesh of k-points, that structure's gap is 1.2 eV in r²SCAN.", "No moments survive from a start with parallel spins.", "The band gap is direct, at Γ."]}, "run_times": {"relaxation_and_ground_state": ["The learned potential PET-MAD, first guess at the structure, which DFT may not use (28 atoms): 16 s on 4 vCPUs (AMD EPYC).", "r²SCAN single point, 2 runs (28 atoms): 11 s (60 k-points) and 13 s (18 k-points, spin-polarised) on 16 vCPUs (AMD EPYC).", "r²SCAN relaxation (28 atoms, 18 k-points, 4 steps): 12 s on 16 vCPUs (AMD EPYC).", "r²SCAN single point with band energies, 2 runs (28 atoms, 18 k-points): 9 s (bands at 10 k-points) and 15 s (bands at 44 k-points) on 16 vCPUs (AMD EPYC).", "Together these used 17 vCPU-minutes."]}}